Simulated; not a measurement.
{"formula": "UTi2O6", "space_group": "C2/m", "property": "relaxed structure and formation energy", "method": {"name": "r²SCAN+U (U = 1 eV on uranium and 1.4 eV on Ti)", "program": "dft", "known_error": "On oxides and halides of Ce and uranium in our tests, it missed measured formation enthalpies by 0.04 eV per atom on average."}, "notes": ["The values with spin–orbit coupling rest on a further run, with no atom moved and the spins started along c. All the others leave it out.", "The hull is built from a list of measured and predicted phases of these elements, in the same method. Most of those were relaxed by a learned potential and then loosely by DFT, which in a few left the potential's cell as it was.", "The energies of the metals with a U, and of O₂, F₂ and Cl₂, each have a shift that is fitted to measured formation enthalpies.", "A label such as O1 counts that element's sites, in the structure's order.", "The formation energy is relative to uranium's fitted energy, Ti's fitted energy and O₂'s fitted energy.", "The moments on uranium are the spins alone, without the orbital moment, which opposes the spin and is usually as large or larger. The real moments on uranium, and their order, may be quite different, or they may vanish.", "Uranium has no stable isotope, so this crystal is radioactive.", "The formation energy isn't corrected for spin–orbit coupling.", "In our tests on UO₂, CeO₂ and CeF₃, the gap in r²SCAN+U was about 1 to 3 eV too narrow (against the measured gaps in Chen and Kaltsoyannis, J. Phys. Chem. C 126, 11426, 2022; Lukens et al., Chemical Science, 2023; and Itoh et al., Journal of Luminescence, 2009).", "With spin–orbit coupling a gap in r²SCAN+U is usually too narrow, so it needn't be nearer the real one than the gap without.", "r²SCAN+U can choose the wrong magnetic order, or give one to a crystal that really has none."], "caution": "Some of these results are doubtful; see the notes after them.", "structure": {"cell": {"a": 9.867, "b": 3.792, "c": 6.914, "beta": 118.93}, "sites": [["U", "2a", 0, 0, 0], ["Ti", "4i", 0.1778, 0, 0.6102], ["O", "4i", 0.0235, 0, 0.6929], ["O", "4i", 0.2796, 0, 0.4052], ["O", "4i", 0.348, 0, 0.8947]], "relaxed_in": "r²SCAN+U (U = 1 eV on uranium and 1.4 eV on Ti)", "before_relaxation": {"source": "a measured one from the Crystallography Open Database", "space_group": "C2/m", "cell": {"a": 9.812, "b": 3.77, "c": 6.925, "beta": 118.96}, "sites": [["U", "2a", 0, 0, 0], ["Ti", "4i", 0.1764, 0, 0.6089], ["O", "4i", 0.0228, 0, 0.6917], ["O", "4i", 0.2805, 0, 0.4053], ["O", "4i", 0.3473, 0, 0.8947]]}}, "values": {"formation_energy_eV_per_atom": -3.441, "energy_above_hull_meV_per_atom": 0, "band_gap_eV": 1.34, "gap_is_direct": false, "least_direct_gap_eV": 1.44, "density_g_per_cm3": 6.3, "volume_Å3_per_atom": 12.58, "magnetic_order": "ferromagnetic", "kind_of_order_is_decided_in_this_method": false, "net_moment_μB_per_formula_unit": 2.0, "band_gap_with_spin_orbit_eV": 1.18, "dimensions_of_bonding": 3, "is_polar": false, "nearest_neighbours_Å": {"Ti–O": 1.87, "U–O": 2.24}, "neighbours": {"U": "8 O (2 at 2.24, 4 at 2.31 and 2 at 2.83 Å)", "Ti": "6 O at 1.87 to 2.10 Å [TiO₆ octahedron, uneven bonds, angles 77 to 104°]", "O1": "2 Ti at 1.87 and 2.08 Å and 1 U at 2.24 Å", "O2": "3 Ti (2 at 1.96 and 1 at 2.10 Å) and 1 U at 2.83 Å", "O3": "1 Ti at 1.87 Å and 2 U at 2.31 Å"}, "shortest_distances_of_other_pairs_Å": {"Ti–Ti": 3.08, "U–Ti": 3.56, "U–U": 3.79}, "lowest_mixture_of_other_formulas": [{"formula": "TiO2", "space_group": "I4_1/amd", "share_of_atoms": 0.667, "formation_energy_eV_per_atom": -3.301, "structure_is_from": "the Materials Project"}, {"formula": "UO2", "space_group": "Cmce", "share_of_atoms": 0.333, "formation_energy_eV_per_atom": -3.696, "structure_is_from": "our own calculations"}], "energy_above_that_mixture_meV_per_atom": -8}, "measured": ["Measured at an unlisted temperature: a = 9.812 Å, b = 3.770 Å, c = 6.925 Å and β = 118.96° (Szymański and Scott, The Canadian Mineralogist 20, 271, 1982; COD 9004165). The relaxed volume is 1.0% larger. In the measured cell, the relaxed fractional coordinates put every atom within 0.02 Å of its measured place.", "The measured enthalpy of formation is −3.429 eV per atom, for the composition U₀.₉₇Ti₂.₀₃O₆, at 298 K, by oxide melt solution calorimetry, taken here to be of the form with space group C2/m (Helean et al., Journal of Nuclear Materials, 2003).", "A measured enthalpy of formation is usually for about 298 K, and from the elements in their standard states. It includes zero-point motion and the heat that the compound and its elements take up from 0 K, which a calculated formation energy leaves out.", "Measured: density 6.36 g/cm³ (brannerite, single crystal, X-ray density).", "Measured: density 6.35 g/cm³ (brannerite, single crystal).", "Measured: formation enthalpy -2978 kJ/mol, or -3.429 eV per atom (for the composition U₀.₉₇Ti₂.₀₃O₆, at 298 K, by oxide melt solution calorimetry).", "Measured: formation enthalpy -2978 kJ/mol (for the composition U₀.₉₇Ti₂.₀₃O₆, at 298 K, by oxide melt solution calorimetry).", "Measured: volume 12.45 Å³/atom (diffraction)."], "notes_on_the_results": {"notes": ["A learned potential took the relaxation's first steps, and DFT finished it. Its relaxation looked for no distortion of lower symmetry, except any that an order of spins or orbitals brings. A separate calculation of its harmonic phonons, in the same method, gave an imaginary mode. That may mean that the crystal would distort at 0 K, but in a metal or a magnet it can also be only an error of that calculation. These values are for the structure as given.", "Through its 8 O, U shares edges with 2 U and 6 Ti, and corners with 2 Ti. Through its 6 O, Ti shares edges with 3 U and 3 Ti, and corners with 1 U and 2 Ti (Ti–O–Ti 152°).", "The TiO₂ in the mixture lies 8 meV per atom below its usual form, which is in space group P4_2/mnm (COD 9001681).", "Another structure of this formula, one built by analogy with a form of ThTi₂O₆, in space group P-31m, lies 29 meV per atom above the crystal.", "The relaxed crystal is itself among the listed phases, one from the Materials Project, and the Materials Project or the COD lists a sample in its space group.", "The magnetic order is undecided, since the lowest states are too close to rank with confidence.", "The gap depends on the order: in r²SCAN+U and on the same k-points, another state, with opposed spins and no net moment, has a gap that is 0.06 eV wider.", "Occupations of the f and d shells' natural orbitals, out of 1 for each spin, with U = 1.4 eV on Ti and 1 eV on uranium: U, majority 0.99 × 2, 0.13 × 2, 0.07, 0.05, 0.03 and minority 0.11, 0.09, 0.07, 0.04, 0.03 × 2, 0.01; Ti, 0.30, 0.28, 0.17 × 2, 0.15 in both spins. These 5f orbitals are found without spin–orbit coupling, which would mix them, so the real states are combinations of them.", "The electrons with a U may settle in several states, and this is the lowest that a search found in this cell.", "The band gap is indirect, from the zone-boundary point k = (0.5, 0.5, −0.5) to the zone-boundary point k = (1, 0, −0.5). Both edges of the gap belong to the majority spin. The least direct gap within one spin lies at the zone-boundary point k = (0.5, 0.5, −0.5). Here k is in the reciprocal axes of the conventional cell."]}, "run_times": {"relaxation_and_ground_state": ["r²SCAN+U single point, 13 runs: from 7 s (9 atoms, 100 k-points, light settings) to 34 s (9 atoms, 100 k-points, spin-polarised) on 4 vCPUs (AMD EPYC), summing to 3.8 min.", "r²SCAN+U single point, 9 runs (spin-polarised): from 12 s (18 atoms, 50 k-points, light settings) to 27 s (18 atoms, 200 k-points) on 16 vCPUs (AMD EPYC), summing to 3.3 min.", "r²SCAN+U search for the lowest filling of the orbitals, 2 runs (9 atoms, 30 k-points, spin-polarised, light settings): 11 to 12 s each on 4 vCPUs (AMD EPYC).", "r²SCAN+U relaxation (9 atoms, 192 k-points, spin-polarised, 10 steps): 72 s on 16 vCPUs (AMD EPYC).", "r²SCAN+U single point with band energies, 3 runs (9 atoms, 400 k-points, spin-polarised): from 17 s (bands at 158 k-points) to 24 s (bands at 30 k-points) on 16 vCPUs (AMD EPYC), summing to 64 s.", "r²SCAN+U single point with band energies (9 atoms, 60 k-points, bands at 18 k-points, spin-polarised): 25 s on 4 vCPUs (AMD EPYC).", "r²SCAN+U+SOC single point with band energies, 2 runs (9 atoms, 60 k-points): 27 s (bands at 18 k-points) and 57 s (with a search for the band edges over many further k-points) on 16 vCPUs (AMD EPYC).", "Together these used 2.2 vCPU-hours."]}}